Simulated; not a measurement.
{"formula": "ZnCr2O4", "space_group": "Fd-3m", "property": "electronic permittivity and Born charges", "method": {"name": "HSE06 perturbation theory, with the ions held, on the structure from r²SCAN+U (U = 1 eV on Cr), in its magnetic order and averaged over that order's domains", "program": "dft", "known_error": "In our tests of HSE06 on 15 magnetic insulators, beside four in which it gave no value or didn't finish, the electronic permittivity was typically 6% from the measured one, and no crystal's mean error was much over 10%, except in two compounds of Eu, whose values were 20 and 51% too high."}, "notes": ["The indices and the reflectance, at normal incidence, hold well below the gap and above the vibrations, and the polarisability is by Clausius and Mossotti's relation.", "Tensors have x along a and y in the plane of a and b, and a Born tensor is that of the atom at its site's listed position, with a row for each direction of the field.", "The structure's stability wasn't tested in HSE06.", "The remaining notes are on the crystal's structure and ground state.", "In our tests on oxides, the gap in r²SCAN with a U missed measured ones by 0.5 eV on average, and was about as often too wide as too narrow.", "r²SCAN+U can choose the wrong magnetic order, or give one to a crystal that really has none."], "caution": "Some of these results are doubtful; see the notes after them.", "values": {"electronic_permittivity": 4.38, "refractive_index": 2.09, "principal_refractive_indices": [2.093, 2.093, 2.093], "birefringence": 0.0, "reflectance_below_the_gap": 0.125, "electronic_polarisability_Å3_per_formula_unit": 9.14, "electronic_permittivity_tensor": [[4.38, 0, 0], [0, 4.38, 0], [0, 0, 4.38]], "born_charges_e": [{"site": "Zn", "mean": 2.33}, {"site": "Cr", "mean": 2.98, "tensor": [[2.98, 0.58, 0.58], [0.58, 2.98, 0.58], [0.58, 0.58, 2.98]]}, {"site": "O", "mean": -2.07, "tensor": [[-2.07, 0.01, 0.01], [0.01, -2.07, 0.01], [0.01, 0.01, -2.07]]}]}, "structure": {"origin_choice": 2, "cell": {"a": 8.33}, "sites": [["Zn", "8a", 0.125, 0.125, 0.125], ["Cr", "16d", 0.5, 0.5, 0.5], ["O", "32e", 0.2611, 0.2611, 0.2611]], "relaxed_in": "r²SCAN+U (U = 1 eV on Cr)", "starting_structure": "a measured one from the Crystallography Open Database"}, "ground_state": {"method": "r²SCAN+U", "program": "dft", "energy_above_hull_meV_per_atom": 0, "magnetic_order": "antiferromagnetic"}, "notes_on_the_results": {"notes": ["The field's k-mesh was a little too coarse. So HSE06's response is corrected by half of the change that PBEsol+U shows from that mesh to a converged one, since HSE06's electronic permittivity changed by about that share in our tests. Uncorrected, the mean electronic permittivity is 4.32.", "The remaining notes are on the crystal's structure and ground state.", "In its magnetic order, a distortion strains the crystal by up to 0.2%, which is averaged out in the structure that is given."]}, "run_times": {"this_property": ["HSE06 single point (28 atoms, 8 k-points, spin-polarised): 3.0 min on 16 vCPUs (Intel Xeon).", "HSE06 DFPT permittivity and Born charges with their ground state (28 atoms, 8 k-points, spin-polarised): 12 min on 16 vCPUs (AMD EPYC).", "PBEsol+U single point, 2 runs (28 atoms, spin-polarised): 34 s (36 k-points) and 2.2 min (150 k-points) on 4 vCPUs (Intel Xeon).", "PBEsol+U single point with band energies, 3 runs (28 atoms, 150 k-points, spin-polarised): from 43 s (bands at 19 k-points) to 50 s (bands at 34 k-points) on 16 vCPUs, summing to 2.3 min.", "PBEsol+U DFPT permittivity and Born charges with their ground state (28 atoms, 8 k-points, spin-polarised): 2.1 min on 4 vCPUs (AMD EPYC).", "PBEsol+U DFPT permittivity and Born charges with their ground state (28 atoms, 64 k-points, spin-polarised): 4.0 min on 16 vCPUs (AMD EPYC).", "Together these used 6.1 vCPU-hours."]}}